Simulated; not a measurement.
{"formula": "SrCu2SnSe4", "space_group": "I222", "property": "Mössbauer parameters", "of": {"nucleus": "119Sn"}, "method": {"name": "r²SCAN+rVV10", "program": "dft", "known_error": "In our tests its isomer shifts missed 27 measured ones by 0.12 mm/s on average, and its splittings were typically a quarter off, and too large for tin(II)."}, "notes": ["The parameters are for atoms at rest. Velocities are for the γ ray of 23.87 keV. The splitting has the sign of eQVzz, for the excited level's tabulated quadrupole moment Q of −132 mb (Stone, IAEA, INDC(NDS)-0833, 2021).", "The isomer shift is against CaSnO₃ or SnO₂, from the density at the nucleus by a straight line that is fitted to the measured shifts of 27 sites. How well it ranks similar crystals hasn't been tested.", "Spin–orbit coupling is left out, which can move the gradients at and beside Sn. In our tests it moved some heavy elements' by next to nothing, and Bi's in Bi₂Se₃ by over half.", "The remaining notes are on the crystal's structure and ground state.", "r²SCAN+rVV10 puts Cu's and Ag's filled d levels too high, so such a compound's gap is typically 0.6 to 1.1 eV too narrow, and can close."], "values": {"sites": {"Sn": {"isomer_shift_mm_per_s": 1.69, "quadrupole_splitting_mm_per_s": -0.04, "Vzz_1e21_V_per_m2": 0.43, "asymmetry": 0.3, "Vzz_axis": "along a"}}}, "structure": {"cell": {"a": 6.676, "b": 7.418, "c": 8.048}, "sites": [["Sr", "2a", 0, 0, 0], ["Cu", "4j", 0, 0.5, 0.1625], ["Sn", "2c", 0, 0, 0.5], ["Se", "8k", 0.2273, 0.1907, 0.3167]], "relaxed_in": "r²SCAN+rVV10", "starting_structure": "a calculated one from the Alexandria database"}, "ground_state": {"method": "r²SCAN+rVV10", "program": "dft", "energy_above_hull_meV_per_atom": 80, "magnetic_order": "none"}, "notes_on_the_results": {"notes": ["By Löwdin's projections, Sn's valence shell holds 1.27 s and 2.06 p electrons, of which the p orbital along the axis of Vzz holds 0.69 electrons, and the two across it 0.69 each on average. These counts move charge from anions to cations, so they compare only between sites with like neighbours, and to about 0.03 electron. In our tests an imbalance of under 0.2 electron followed the gradient poorly. In a few test crystals an s electron was worth about +3.6 mm/s of shift, and a p electron −0.4."]}, "run_times": {"this_property": ["r²SCAN+rVV10 single point with electric field gradients (8 atoms, 192 k-points): 22 s on 4 vCPUs (AMD EPYC).", "r²SCAN+rVV10 single point (8 atoms, 192 k-points): 31 s on 4 vCPUs (AMD EPYC).", "Together these used 3.5 vCPU-minutes."]}}